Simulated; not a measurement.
{"material": "amorphous Ge₅₀Si₁₁Se₃₉", "nominal_atomic_percent": {"Ge": 50.0, "Se": 39.0, "Si": 11.0}, "how_its_cells_were_made": "A learned potential (a NEP) cooled 6 melts of about 100 atoms (starting temperature 1200 K) at 0.7 K/ps, under 0.3 GPa, and another, PET-MAD, annealed them. VASP, in r²SCAN+rVV10 without spin, then relaxed each glass's atoms and volume at 0 K. The melts were cooled under a load, which was chosen to bring six trial glasses near their measured densities. So fast a quench leaves more disorder than a real glass has, and the composition may really crystallise or unmix.", "cell": "Number 3 of 6. One cell's values scatter about the glass's.", "atoms_in_the_cell": {"Ge": 50, "Se": 39, "Si": 11}, "structure": {"method": "A learned potential's quench, last relaxed in r²SCAN+rVV10 by our DFT code.", "cubic_cell_side_angstrom": 13.821, "positions_angstrom": {"Ge": [[11.99, 7.55, 0.68], [7.85, 4.97, 2.25], [8.83, 4.36, 5.77], [4.94, 0.99, 8.39], [10.94, 0.94, 12.89], [6.19, 1.93, 10.3], [10.71, 12.39, 5.28], [7.64, 3.58, 7.72], [13.07, 4.34, 13.61], [4.4, 4.22, 5.53], [5.71, 1.74, 0.59], [12.13, 0.15, 2.68], [10.4, 6.16, 6.13], [10.74, 5.51, 10.73], [5.95, 12.25, 4.76], [4.68, 0.81, 2.66], [4.91, 4.01, 10.51], [11.5, 6.04, 8.33], [8.62, 2.58, 9.83], [8.76, 4.29, 11.64], [0.3, 13.49, 4.17], [6.52, 5.39, 11.87], [2.08, 11.62, 3.89], [9.76, 13.03, 2.99], [11.17, 1.82, 10.56], [5.85, 2.32, 6.52], [11.72, 2.57, 3.07], [4.28, 7.3, 1.52], [10.03, 6.15, 2.27], [2.38, 1.0, 8.65], [2.49, 3.48, 1.48], [7.84, 2.65, 1.37], [11.13, 4.17, 1.27], [9.83, 2.49, 4.59], [8.33, 1.18, 3.26], [2.51, 3.09, 10.2], [11.76, 6.85, 4.09], [2.17, 5.9, 1.92], [0.74, 2.47, 0.12], [9.17, 11.5, 1.15], [5.22, 10.82, 2.71], [0.47, 1.87, 5.4], [12.48, 3.9, 11.25], [12.98, 0.56, 0.4], [6.01, 0.5, 12.25], [9.65, 2.93, 13.59], [6.31, 0.81, 4.58], [9.41, 9.05, 1.9], [6.33, 6.17, 0.53], [12.71, 0.87, 7.06]], "Se": [[9.05, 11.12, 6.88], [11.27, 9.34, 4.4], [7.7, 9.22, 3.7], [3.98, 9.29, 0.08], [12.8, 0.48, 9.39], [1.83, 1.66, 12.0], [10.91, 11.39, 11.41], [13.47, 3.73, 4.17], [12.32, 8.32, 8.51], [4.46, 6.0, 7.26], [6.98, 6.8, 9.94], [11.32, 7.6, 11.88], [3.1, 2.36, 3.44], [5.75, 9.29, 7.04], [1.22, 6.62, 10.56], [0.43, 12.65, 13.15], [6.41, 12.71, 8.68], [3.82, 12.45, 6.04], [6.69, 11.81, 0.78], [8.08, 13.3, 11.57], [7.71, 8.28, 0.06], [2.01, 9.06, 6.35], [4.66, 7.91, 3.83], [3.48, 12.63, 1.98], [3.12, 10.7, 9.24], [13.51, 12.53, 6.33], [0.56, 6.43, 0.18], [4.14, 12.83, 11.78], [4.41, 3.68, 0.04], [0.45, 9.86, 11.34], [8.81, 7.74, 6.98], [2.23, 2.69, 6.78], [6.52, 9.99, 11.1], [13.36, 4.59, 7.81], [1.39, 9.52, 2.58], [6.97, 5.28, 4.47], [10.28, 0.87, 6.43], [1.49, 6.26, 4.18], [12.29, 10.04, 0.84]], "Si": [[9.79, 12.7, 12.96], [6.11, 9.86, 13.36], [3.73, 10.37, 7.06], [9.22, 9.27, 5.38], [6.75, 11.33, 6.77], [5.03, 11.49, 10.21], [2.43, 8.33, 4.18], [12.78, 10.98, 12.66], [5.98, 5.15, 8.68], [0.52, 4.54, 9.88], [13.22, 8.01, 10.55]]}}, "density": {"method": "The volume that VASP's r²SCAN+rVV10 gave after the learned potential's quench.", "known_error": "It was about 4% under the measured density in 32 chalcogenide glasses and films.", "g_per_cm3": 4.42}, "thermal_conductivity": {"method": "Calculated by the harmonic theory of Allen and Feldman, in r²SCAN+rVV10 without spin, by our plane-wave PAW DFT code. That relaxed the cell's atoms again at its volume, to 0.003 eV/Å, and found its force constants by perturbation theory, at 300 eV and Γ. They were interpolated to 4×4×4 wavevectors. The long-ranged forces of the Born charges are left out in this cell, where the filled and empty levels at that k-point, which may be a defect's, lie within 0.5 eV, and the levels there are smeared by 0.05 eV. A mode's diffusivity sums its couplings to the others by the heat flux, and we gave that sum's delta function a Gaussian's standard deviation of 0.51 meV, which is four spacings of the lower half of the modes. The modes have Bose–Einstein statistics, and the structure is frozen at every temperature. Anharmonicity, the long free paths of sound waves, any electrons' heat and a film's interfaces are left out.", "known_error": "It usually reads low, and it failed its check on changes. For about 35 chalcogenide glasses and films at room temperature, it gave a median of about 0.75 of the measured value, and 0.6 to 1.15 for eight in ten. Most bulk selenides read about 0.7, as did Ge₂Sb₂Te₅, the best-measured film, while one laboratory's films and two Te-rich glasses mostly read high. It followed the changes among bulk Ge–Ga–Se glasses, but among like tellurides it did worse than assuming none. Other temperatures are unchecked, and many such glasses soften or crystallise below 600 K.", "at_300_k_w_per_m_k": 0.225, "along_x_y_and_z_at_300_k_w_per_m_k": [0.211, 0.222, 0.244], "by_temperature_w_per_m_k": {"100 K": 0.193, "150 K": 0.211, "200 K": 0.219, "250 K": 0.223, "300 K": 0.225, "400 K": 0.228, "500 K": 0.229, "600 K": 0.229}}, "run_times": ["r²SCAN+rVV10 relaxation, perturbation theory and Allen–Feldman sums in our DFT code (100 atoms): 913 s on 16 vCPUs (AMD EPYC)."]}